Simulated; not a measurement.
{"formula": "Ag2CuSiTe4", "space_group": "I-4", "property": "optical response and colour of a metal", "method": {"name": "r²SCAN+rVV10", "program": "dft", "known_error": "In our tests on 21 metals, its reflectance near 633 nm missed the measured one by 4 percentage points in the median, but by 19 to 28 in copper, TiN and AuAl₂, and in an earlier test by 38 in VN."}, "notes": ["The spectrum is that of independent particles, without local fields or spin–orbit coupling. The free electrons' damping isn't calculated, but taken as 0.1 eV. The transitions between bands are smeared by 0.1 eV, and their lifetimes, which would smooth peaks and dips, are left out.", "A reflectance is a flat surface's at normal incidence, and the colour is that of its mirror reflection in daylight. They and ε are means over polarisations. The film is free-standing and has that mean ε, and the sunlight is AM1.5G. The sphere is far smaller than the wavelength, and a value for a range is a mean over photon energy.", "r²SCAN+rVV10 puts the filled d bands of Ag too high, so any transitions from them begin too low, in a true metal by some tenths of an eV.", "The lowest plasmon is taken as the first energy at which ε₁ rises through zero with an ε₂ under 2, or under 5 if that zero is sharp. The strongest peak of energy loss can lie far higher. Over 8 eV ε₁ often grazes zero, so the plasmon can be many eV wide, and another zero could have counted. Its energy hasn't been tested against measurement."], "values": {"unscreened_plasma_energy_of_free_electrons_eV": 2.62, "polarisation_of_plasmon_and_onset": "none, as they are those of the mean ε", "lowest_plasmon_eV": 14.3, "interband_onset_eV": null, "reflectance_percent": {"450 nm": 27, "550 nm": 25, "633 nm": 24, "650 nm": 25}, "permittivity_at_633_nm": {"ε1": 7.0, "ε2": 4.0}, "interband_ε2": {"0.5 eV": 20, "0.75 eV": 9.3, "1 eV": 4.7, "1.25 eV": 2.8, "1.5 eV": 1.3, "2 eV": 3.9, "3 eV": 5.7, "5 eV": 8.6}, "colour_CIELAB": {"L*": 57, "a*": 1, "b*": -4, "C*": 4}, "sunlight_absorbed_by_an_opaque_piece_percent": 69, "daylight_through_a_10_nm_film_percent": 63, "width_of_hyperbolic_range_eV": 0.0, "absorption_of_a_small_sphere_in_water_um2_per_um3": {"400 to 700 nm": 6.8, "700 to 1350 nm": 12}, "mean_interband_ε2_from_800_to_2500_nm": 6.6}, "structure": {"cell": {"a": 6.202, "c": 11.744}, "sites": [["Ag", "2a", 0, 0, 0], ["Ag", "2c", 0, 0.5, 0.25], ["Cu", "2b", 0, 0, 0.5], ["Si", "2d", 0, 0.5, 0.75], ["Te", "8g", 0.2212, 0.252, 0.6237]], "relaxed_in": "r²SCAN+rVV10", "starting_structure": "a calculated one from the Alexandria database"}, "ground_state": {"method": "r²SCAN+rVV10", "program": "dft", "energy_above_hull_meV_per_atom": 19, "magnetic_order": "none"}, "notes_on_the_results": {"notes": ["The mean ε₁ first rises through zero at 1.22 eV, but with an ε₂ of 3.3 that is too damped to count as a plasmon. With such a loss a zero counts only if its width is under a fifth of its energy, and this one's width is 0.48 eV. The lowest zero that is sharp, or has little loss, is the plasmon at 14.30 eV.", "Up to 8 eV, the mean ε₂ of the transitions between bands has a local peak of 11 at 4.0 eV. It is already over 1 at 0.3 eV, the lowest energy that is looked at, so no onset is given. A clear window, in which it stays under 1 just above the plasmon, is looked for only where the plasmon lies under 5 eV.", "Between 0.5 and 5 eV, a small sphere of it in water absorbs with its most prominent peak at 1.10 eV, where its cross-section for each volume is 23 μm² per μm³ and ε is −2.3 + 4.0i for the polarisation that absorbs most. By 5 eV that cross-section has risen further, to 44. The sphere's plasmon needs ε₁ near −3.5 and a small ε₂.", "From 5.37 eV to 6.34 eV, ε₁ is negative for one polarisation and positive for another. But to count as hyperbolic it has to be larger in size than ε₂ in both, and no such range is 0.05 eV wide. Within that stretch it comes nearest at 5.72 eV, where ε is −1.2 + 7.4i across c and 1.5 + 7.5i along c."]}, "run_times": {"this_property": ["r²SCAN+rVV10 single point with independent-particle optics (8 atoms, 245 k-points, 125 bands, k·p interpolation between the k-points): 1.7 min on 4 vCPUs (AMD EPYC)."]}}